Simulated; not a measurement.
{"formula": "Sc2Hf4Ga3N3", "space_group": "C2/c", "property": "band gap", "method": {"name": "HSE06, without phonons or spin–orbit coupling", "program": "dft", "known_error": "In our tests HSE06 closed several narrow gaps, of up to 0.3 eV, and an optical one of 0.75 eV. A zero can also be false where the real crystal has a lower symmetry."}, "notes": ["The calculation keeps the crystal's symmetry, so it could miss a gap that needs orbitals or charges to order, or atoms to pair."], "values": {"band_gap_eV": 0.0}, "structure": {"cell": {"a": 9.689, "b": 5.596, "c": 14.121, "beta": 103.25}, "sites": [["Sc", "8f", 0.0512, 0.082, 0.9085], ["Hf", "8f", 0.1124, 0.4132, 0.0878], ["Hf", "8f", 0.2224, 0.4182, 0.4122], ["Ga", "4e", 0, 0.5617, 0.25], ["Ga", "8f", 0.178, 0.0942, 0.2508], ["N", "4c", 0.25, 0.25, 0], ["N", "8f", 0.084, 0.2516, 0.5]], "relaxed_in": "r²SCAN", "starting_structure": "a calculated one from the Open Quantum Materials Database"}, "ground_state": {"method": "r²SCAN", "program": "dft", "energy_above_hull_meV_per_atom": 98, "band_gap_eV": 0.0, "band_gap_with_spin_orbit_eV": 0.0, "magnetic_order": "none"}, "run_times": {"this_property": ["HSE06 single point with band energies (24 atoms, 42 k-points, bands at 12 k-points): 3.4 min on 16 vCPUs (Intel Xeon)."]}}